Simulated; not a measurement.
{"material": "amorphous Si₅₈B₃₂Al₁₀ oxide", "nominal_atomic_percent": {"Al": 3.58, "B": 11.47, "O": 64.16, "Si": 20.79}, "how_its_cells_were_made": "The learned potential PET-MAD-S 1.6 cooled 6 melts of about 101 atoms (starting temperature 4100 to 4500 K) at 110 to 120 K/ps, with its pressure corrected to DFT's, to 45% of their starting temperature, and then to 300 K in a few ps. VASP, in r²SCAN+rVV10 without spin, then relaxed each glass's atoms and volume at 0 K. Springs kept the hot anions from pairing. So fast a quench leaves more disorder than a real glass has, and the composition may really crystallise or unmix.", "cell": "Number 5 of 6. One cell's values scatter about the glass's.", "atoms_in_the_cell": {"Al": 4, "B": 12, "O": 66, "Si": 21}, "structure": {"method": "A learned potential's quench, last relaxed in r²SCAN+rVV10 by our DFT code.", "cubic_cell_side_angstrom": 11.411, "positions_angstrom": {"Al": [[2.21, 8.44, 7.47], [10.35, 1.66, 10.69], [0.97, 3.38, 4.1], [6.69, 10.21, 9.46]], "B": [[9.46, 3.9, 0.69], [0.01, 6.26, 1.92], [10.65, 2.28, 2.06], [4.13, 0.9, 0.28], [6.03, 1.91, 1.56], [8.42, 8.87, 7.88], [3.66, 8.78, 5.8], [7.9, 5.82, 5.79], [5.49, 0.65, 5.14], [5.22, 4.03, 0.61], [0.31, 2.4, 6.42], [2.75, 6.61, 9.6]], "O": [[0.86, 10.59, 1.53], [8.28, 5.8, 7.09], [4.46, 9.02, 4.76], [2.55, 7.75, 9.0], [3.41, 9.82, 6.85], [9.74, 3.27, 10.95], [2.98, 7.69, 6.09], [2.23, 4.3, 3.28], [10.49, 1.13, 1.09], [10.63, 6.26, 2.98], [11.14, 4.42, 4.72], [7.51, 7.97, 8.4], [6.14, 3.05, 0.79], [8.09, 9.07, 4.17], [8.17, 8.55, 1.73], [9.41, 8.48, 7.09], [8.36, 1.39, 7.22], [5.88, 9.39, 2.69], [5.93, 5.83, 8.5], [0.19, 2.84, 7.74], [10.61, 9.44, 5.01], [8.21, 5.7, 9.64], [10.98, 6.93, 5.58], [10.78, 6.05, 10.21], [0.34, 5.16, 1.09], [9.04, 5.23, 0.66], [8.43, 2.49, 4.74], [2.58, 2.61, 8.67], [5.57, 11.3, 6.29], [2.6, 8.82, 0.54], [3.04, 6.49, 1.88], [9.87, 10.09, 0.39], [4.17, 1.75, 10.64], [1.1, 4.16, 9.99], [8.17, 10.19, 8.27], [4.09, 0.71, 8.2], [3.12, 11.39, 0.36], [6.67, 4.15, 3.6], [4.94, 0.11, 4.02], [1.37, 2.59, 5.62], [6.87, 1.74, 2.62], [5.33, 4.86, 10.93], [5.1, 0.94, 1.26], [0.61, 7.45, 1.53], [5.96, 1.94, 5.08], [0.58, 8.8, 7.19], [3.24, 10.1, 2.69], [6.71, 6.9, 3.13], [0.23, 2.24, 2.91], [8.8, 5.75, 4.77], [1.95, 6.44, 10.89], [6.82, 0.55, 9.27], [5.29, 9.78, 8.56], [4.22, 4.19, 1.54], [0.55, 1.66, 10.12], [9.93, 10.72, 2.9], [10.64, 1.67, 5.92], [4.52, 5.58, 3.78], [9.12, 7.75, 10.94], [4.99, 3.34, 8.77], [9.45, 0.71, 9.6], [8.77, 11.36, 5.15], [9.73, 3.29, 1.91], [3.49, 5.55, 9.26], [6.56, 5.9, 5.51], [7.32, 9.67, 10.95]], "Si": [[8.26, 0.53, 8.57], [9.08, 1.41, 5.77], [10.42, 5.8, 4.55], [4.01, 2.07, 9.06], [7.18, 8.44, 2.97], [8.59, 9.07, 0.28], [6.12, 5.64, 3.97], [3.45, 5.09, 2.66], [6.99, 2.61, 4.0], [1.06, 2.77, 9.1], [0.61, 5.33, 10.9], [4.97, 4.85, 9.35], [9.34, 10.12, 4.29], [7.46, 6.33, 8.38], [4.64, 10.02, 3.5], [4.64, 10.79, 7.51], [10.69, 10.91, 1.52], [2.11, 7.36, 0.94], [9.25, 6.16, 10.76], [10.79, 8.4, 6.22], [2.44, 10.27, 1.3]]}}, "density": {"method": "The volume that VASP's r²SCAN+rVV10 gave after the learned potential's quench.", "known_error": "It was 4% from the measured density (root mean square) in 45 oxide glasses and dense films.", "g_per_cm3": 2.1}, "thermal_conductivity": {"method": "Calculated by the harmonic theory of Allen and Feldman, in r²SCAN+rVV10 without spin, by our plane-wave PAW DFT code. That relaxed the cell's atoms again at its volume, to 0.003 eV/Å, and found its force constants by perturbation theory, at 500 eV and Γ. They were interpolated to 4×4×4 wavevectors, with the long-ranged forces of the Born charges. A mode's diffusivity sums its couplings to the others by the heat flux, and we gave that sum's delta function a Gaussian's standard deviation of 1.6 meV, which is four spacings of the lower half of the modes. The modes have Bose–Einstein statistics, and the structure is frozen at every temperature. Anharmonicity, the long free paths of sound waves, any electrons' heat and a film's interfaces are left out.", "known_error": "It usually reads low, and it failed its check on films. For about 55 bulk oxide glasses at room temperature, it gave a median 0.8 of the measured value, and 0.65 to 1.1 for eight in ten. About a quarter of those were measured as diffusivities, which we multiplied by our own heat capacities. For 19 oxide and nitride films the median was 0.8 too, but that range was 0.5 to 1.6, and it predicted the changes between one laboratory's films no better than assuming none. In–Zn and In–Ga–Zn oxides read 0.45 to 0.75, and no oxide of Hf or Zr could be checked. Other temperatures are nearly unchecked, and the cold values can be much lower still, as Si₃N₄'s was at 100 K.", "at_300_k_w_per_m_k": 0.831, "along_x_y_and_z_at_300_k_w_per_m_k": [0.8, 0.851, 0.841], "by_temperature_w_per_m_k": {"100 K": 0.416, "150 K": 0.574, "200 K": 0.687, "250 K": 0.769, "300 K": 0.831, "400 K": 0.916, "500 K": 0.971, "600 K": 1.01}}, "dielectric_response": {"method": "Perturbation theory in r²SCAN+rVV10 by our DFT code, on a shifted 2×2×2 mesh, with the ions' part from the harmonic modes at Γ. One soft mode can dominate that part in a cell.", "known_error": "These weren't themselves checked against measurements. In 356 oxide cells both constants were a median 2% above those of a method in VASP, whose static constant erred by about 25% against measured oxides. That one was 1.6 to 1.8 times too high for five of nine films with much La or Zr, and only 0.4 to 0.6 of the four highest measured constants, those of Nb₂O₅, SrTa₂O₆, LaLuO₃ and a bismuth borate.", "electronic_dielectric_constant": 2.16, "static_dielectric_constant": 3.85, "mean_born_charges_e": {"Al": 2.64, "B": 2.18, "O": -1.6, "Si": 3.29}}, "run_times": ["r²SCAN+rVV10 relaxation, perturbation theory with a field and Allen–Feldman sums in our DFT code (103 atoms): 412 s on 16 vCPUs (AMD EPYC)."]}